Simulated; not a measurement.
{"material": "amorphous SiO₂/largely crystalline HfO₂ with an oxide layer of 75% La and 25% Tl", "family": "dipole layers between amorphous silica and largely crystalline hafnia", "design": {"dopant": "Tl", "codopant": "La", "share": 75}, "added_cations_1e14_per_cm2": {"La": 5.44, "Tl": 1.81}, "method": "Learned potentials made this structure. NEP89 quenched the two films, and PET-MAD relaxed them, and then, with every mass set to 25 u, melted the middle of the stack at 5000 K, held it at 3200 K for 4.5 ps, cooled it to 1400 K in 9 ps and then to 100 K, and relaxed it. r²SCAN at 500 eV (PAW, Γ point, dipole correction) then relaxed it for up to 12 steps, towards 0.12 eV/Å. Atoms tagged 0 stayed where the potentials put them, and those tagged 2 moved as one body. The undoped stacks' and crystalline oxides' values were calculated beforehand in the DFT code, with the same PAW files. A threshold shift is the vacuum step of a blank, which is the same stack with a layer of HfO₂, less this stack's.", "check_against_measurements": "This method missed its check: for six elements, differences between mean shifts were 0.32 V off, where 0.25 was allowed and predicting no change gives 0.44. That supports a large change's direction, and not its size. The other quantities are unchecked. No measured shift was compared for Tl.", "limits": "There is no silicon channel, gate metal or fixed charge, and the layer was put at the interface by hand. The potentials have no explicit long-range electrostatics. PET-MAD's energies favour large dipoles more than r²SCAN's do, so it probably exaggerates differences between layers. The slab's free faces can set its gap. The melt's height is fixed by an assumed volume for each oxide, which the added thickness mostly repeats.", "note": "This is one small glass. Its step scatters from glass to glass by 0.6 to 1.2 V, depending on the layer, so only the mean of many is a prediction. A state's shares are as the DFT code divides it among the atoms, and another division would give other shares.", "zero_of_the_shifts": "The blank only adds HfO₂ to HfO₂, which should shift nothing, yet its vacuum step lies 0.26 ± 0.05 V from that of the stack with no layer, for an unknown cause. So the zero of these shifts is unsure by about that much, and those from the blank were mostly more negative than the measured ones.", "threshold_shift_of_all_cells_V": {"mean": -0.825, "standard_error": 0.069, "cells": 127, "mean_from_the_stack_with_no_layer": -0.556}, "r2SCAN": {"vacuum_step_hafnia_less_silica_eV": 1.726, "slab_gap_eV": 2.052, "highest_filled_state_shares": {"O": 0.95, "Si": 0.0, "Hf": 0.04, "La": 0.0, "Tl": 0.0}, "lowest_empty_state_shares": {"O": 0.6, "Si": 0.38, "Hf": 0.0, "La": 0.01, "Tl": 0.0}, "threshold_shift_V": -3.246, "largest_force_left_eV_per_angstrom": 0.629, "dopants": {"La": {"effective_coordination_number": 4.89, "oxygen_bond_angstrom": 2.4, "share_of_its_oxygens_on_Si": 0.35, "share_of_its_oxygens_on_Hf": 0.7}, "Tl": {"effective_coordination_number": 3.72, "oxygen_bond_angstrom": 2.632, "share_of_its_oxygens_on_Si": 0.22, "share_of_its_oxygens_on_Hf": 1.0}}, "Si_O_Si_bridges": 42, "oxygens_on_one_Si": 11, "O_O_bonds": 0}, "structure_from_the_learned_potentials": {"cell_angstrom": [10.5, 10.5, 30.0], "elements": "O Si O Si O O O Si O O Si Si O O Si Si O Si O Si O O O O O O Si O O Si Si O Si O O O O O O O O O Si O Si Si Si Si O O O O O O O O Si Si O O O O Si Si O O Si O O O O Si O O Hf O Hf O O O O O O O Hf Hf O Hf O O O O O O O O O O O Hf O Hf O O O Hf Hf O Hf O Hf O O O O Hf O O O O O Hf Hf Hf O Hf O Hf O O O O O Hf Hf O Hf Hf Hf O Hf O Hf O O O La O La O O La Tl O La O O Tl O La O La", "tags": "100110101110011100010110001110011100100000011001011110001000101100111110121121111111111222122111222222212111222122212121222111112221211222211122111111111111111111", "positions_angstrom": [[5.788, 9.535, 13.542], [8.084, 5.656, 6.809], [2.458, 1.23, 8.005], [6.946, 8.822, 12.699], [3.868, 6.107, 10.155], [4.621, 7.228, 5.714], [2.449, 2.957, 10.084], [8.967, 0.831, 7.394], [2.616, 4.812, 12.027], [7.766, 9.181, 16.918], [0.57, 2.03, 13.109], [7.81, 8.662, 7.011], [7.625, 8.585, 8.644], [8.329, 6.62, 10.775], [2.964, 3.279, 11.587], [6.479, 8.995, 9.73], [8.011, 5.58, 8.438], [2.859, 3.557, 5.976], [8.404, 7.239, 6.482], [9.805, 4.672, 14.302], [5.014, 1.647, 7.452], [0.269, 3.299, 14.123], [6.221, 4.972, 10.945], [6.356, 9.006, 6.379], [0.539, 3.223, 8.174], [4.599, 8.04, 8.178], [6.019, 3.347, 11.03], [9.282, 4.263, 10.31], [6.03, 7.43, 16.107], [5.016, 5.669, 6.128], [3.93, 6.607, 8.604], [5.927, 7.515, 10.14], [1.246, 7.345, 9.435], [2.137, 2.323, 12.604], [9.648, 1.973, 6.445], [4.716, 5.544, 7.706], [9.974, 9.909, 11.243], [10.43, 6.488, 9.162], [6.643, 5.344, 6.044], [5.637, 10.237, 8.967], [2.336, 6.854, 8.362], [2.965, 3.714, 7.588], [6.07, 1.26, 8.599], [8.925, 4.588, 12.914], [3.018, 6.346, 11.539], [10.417, 3.417, 6.655], [4.815, 8.59, 6.648], [6.734, 6.499, 11.128], [9.85, 0.458, 8.688], [7.066, 9.493, 11.172], [3.623, 7.189, 12.708], [0.395, 0.612, 13.78], [1.647, 7.134, 10.995], [3.967, 4.629, 5.381], [7.546, 1.38, 7.952], [0.984, 8.976, 9.253], [7.344, 7.63, 17.125], [3.644, 0.997, 6.863], [3.87, 9.921, 6.433], [9.304, 4.615, 6.424], [4.584, 3.085, 11.776], [1.226, 3.705, 5.673], [9.07, 5.726, 9.651], [8.915, 3.504, 11.705], [8.76, 9.914, 6.606], [3.258, 1.998, 5.617], [10.359, 9.951, 9.773], [6.643, 7.2, 12.577], [5.927, 2.431, 9.703], [7.409, 2.853, 11.724], [0.245, 5.969, 14.412], [2.073, 2.758, 8.54], [0.486, 2.148, 18.711], [3.288, 9.094, 22.797], [6.966, 10.062, 15.327], [8.964, 4.357, 15.61], [1.535, 7.98, 23.082], [5.008, 5.229, 20.933], [1.655, 7.826, 20.977], [4.152, 5.472, 18.637], [8.865, 0.556, 19.309], [1.908, 2.169, 16.093], [3.158, 2.982, 18.989], [8.529, 7.261, 20.895], [1.81, 9.222, 19.169], [3.414, 6.607, 20.371], [3.138, 7.826, 18.773], [10.286, 0.067, 24.185], [8.535, 4.165, 24.611], [5.034, 4.164, 24.619], [1.394, 0.085, 20.632], [8.537, 1.359, 24.56], [1.538, 9.419, 24.609], [1.141, 9.818, 17.388], [8.723, 6.781, 16.861], [0.21, 7.851, 18.876], [10.285, 9.095, 22.796], [8.534, 9.417, 24.611], [5.035, 6.607, 24.562], [3.287, 5.314, 24.187], [10.283, 1.317, 22.601], [3.288, 0.064, 24.188], [1.532, 6.608, 24.554], [8.729, 2.629, 20.93], [1.532, 1.36, 24.558], [1.272, 3.987, 18.881], [10.448, 6.622, 20.391], [3.456, 0.166, 19.08], [6.786, 0.065, 24.188], [3.288, 3.845, 22.796], [8.534, 2.729, 23.085], [9.895, 5.083, 19.136], [6.782, 3.846, 22.798], [3.287, 1.318, 22.605], [5.036, 9.416, 24.615], [3.041, 1.501, 20.504], [6.78, 6.568, 22.606], [3.283, 6.494, 15.774], [6.783, 9.096, 22.795], [1.436, 2.689, 20.978], [10.285, 6.567, 22.601], [8.534, 7.98, 23.085], [6.784, 5.314, 24.189], [4.847, 5.756, 16.828], [1.739, 5.391, 20.246], [10.31, 1.341, 20.476], [6.609, 4.847, 16.888], [6.713, 6.361, 20.491], [1.538, 4.166, 24.611], [3.287, 6.568, 22.604], [5.039, 1.358, 24.564], [5.85, 2.194, 18.466], [8.537, 6.606, 24.555], [7.699, 2.172, 19.252], [5.045, 3.804, 19.491], [10.287, 3.843, 22.796], [5.036, 7.978, 23.086], [1.537, 2.729, 23.084], [10.286, 5.314, 24.184], [7.095, 4.477, 19.481], [8.43, 4.82, 17.571], [8.657, 2.832, 17.714], [5.035, 2.728, 23.088], [6.784, 1.32, 22.604], [4.83, 2.436, 20.96], [1.561, 8.601, 14.815], [0.065, 8.773, 13.295], [10.036, 2.349, 11.868], [3.854, 1.486, 17.056], [1.276, 4.921, 17.144], [8.218, 9.042, 13.697], [2.326, 4.279, 15.153], [6.724, 3.172, 14.899], [4.266, 3.918, 16.199], [10.334, 1.155, 16.608], [5.097, 10.388, 15.917], [6.781, 7.199, 18.604], [6.031, 9.755, 19.69], [5.157, 7.757, 20.899], [3.903, 8.44, 14.701], [8.071, 1.101, 15.41], [0.787, 7.274, 16.663]]}, "structure_after_r2SCAN": {"cell_angstrom": [10.5, 10.5, 30.0], "elements": "O Si O Si O O O Si O O Si Si O O Si Si O Si O Si O O O O O O Si O O Si Si O Si O O O O O O O O O Si O Si Si Si Si O O O O O O O O Si Si O O O O Si Si O O Si O O O O Si O O Hf O Hf O O O O O O O Hf Hf O Hf O O O O O O O O O O O Hf O Hf O O O Hf Hf O Hf O Hf O O O O Hf O O O O O Hf Hf Hf O Hf O Hf O O O O O Hf Hf O Hf Hf Hf O Hf O Hf O O O La O La O O La Tl O La O O Tl O La O La", "tags": "100110101110011100010110001110011100100000011001011110001000101100111110121121111111111222122111222222212111222122212121222111112221211222211122111111111111111111", "positions_angstrom": [[5.913, 9.686, 13.468], [8.084, 5.656, 6.809], [2.458, 1.23, 8.005], [7.057, 8.914, 12.68], [3.89, 6.144, 10.154], [4.621, 7.228, 5.714], [2.447, 2.965, 10.079], [8.967, 0.831, 7.394], [2.66, 4.878, 12.007], [8.079, 9.403, 16.833], [0.621, 2.19, 13.245], [7.81, 8.662, 7.011], [7.625, 8.585, 8.644], [8.324, 6.693, 10.74], [2.978, 3.337, 11.579], [6.521, 9.03, 9.749], [8.011, 5.58, 8.438], [2.859, 3.557, 5.976], [8.404, 7.239, 6.482], [9.903, 4.872, 14.357], [5.014, 1.647, 7.452], [0.37, 3.489, 14.232], [6.24, 5.035, 10.949], [6.356, 9.006, 6.379], [0.539, 3.223, 8.174], [4.599, 8.04, 8.178], [6.057, 3.396, 11.032], [9.29, 4.313, 10.364], [6.341, 7.552, 16.2], [5.016, 5.669, 6.128], [3.93, 6.607, 8.604], [5.911, 7.592, 10.192], [1.243, 7.353, 9.435], [2.166, 2.428, 12.633], [9.648, 1.973, 6.445], [4.716, 5.544, 7.706], [10.524, 10.324, 11.324], [10.43, 6.488, 9.162], [6.643, 5.344, 6.044], [5.637, 10.237, 8.967], [2.336, 6.854, 8.362], [2.965, 3.714, 7.588], [6.07, 1.26, 8.599], [8.984, 4.726, 12.974], [3.048, 6.423, 11.549], [10.417, 3.417, 6.655], [4.815, 8.59, 6.648], [6.745, 6.565, 11.158], [9.85, 0.458, 8.688], [7.225, 9.542, 11.127], [3.653, 7.296, 12.694], [0.496, 0.797, 13.971], [1.662, 7.164, 10.985], [3.967, 4.629, 5.381], [7.546, 1.38, 7.952], [0.984, 8.976, 9.253], [7.669, 7.868, 17.144], [3.644, 0.997, 6.863], [3.87, 9.921, 6.433], [9.304, 4.615, 6.424], [4.597, 3.134, 11.728], [1.226, 3.705, 5.673], [9.063, 5.749, 9.668], [8.942, 3.608, 11.806], [8.76, 9.914, 6.606], [3.258, 1.998, 5.617], [10.561, 10.12, 9.809], [6.72, 7.294, 12.594], [5.975, 2.45, 9.702], [7.438, 2.943, 11.758], [0.379, 6.147, 14.364], [2.073, 2.758, 8.54], [1.122, 2.65, 18.684], [3.992, 9.394, 22.786], [7.218, 10.248, 15.261], [9.015, 4.68, 15.659], [2.239, 8.28, 23.072], [5.624, 5.548, 20.691], [2.346, 8.167, 20.93], [4.198, 5.483, 18.63], [9.696, 0.889, 19.133], [2.321, 2.424, 15.925], [3.82, 3.083, 18.927], [9.193, 7.616, 20.874], [2.624, 9.507, 19.137], [4.022, 6.848, 20.379], [3.923, 8.037, 18.748], [10.99, 0.367, 24.174], [9.239, 4.465, 24.601], [5.738, 4.464, 24.608], [2.096, 0.401, 20.52], [9.241, 1.659, 24.55], [2.242, 9.719, 24.598], [2.18, 10.468, 17.431], [9.013, 6.986, 16.832], [0.922, 8.273, 18.79], [10.989, 9.395, 22.785], [9.238, 9.717, 24.6], [5.739, 6.907, 24.551], [3.991, 5.614, 24.177], [10.987, 1.617, 22.59], [3.992, 0.364, 24.177], [2.236, 6.908, 24.543], [9.396, 2.822, 20.926], [2.236, 1.66, 24.547], [2.108, 4.369, 18.867], [11.08, 7.026, 20.343], [4.317, 0.33, 19.222], [7.49, 0.365, 24.177], [3.992, 4.145, 22.786], [9.238, 3.029, 23.075], [10.514, 5.609, 18.944], [7.486, 4.146, 22.787], [3.991, 1.618, 22.595], [5.74, 9.716, 24.604], [3.83, 1.759, 20.526], [7.484, 6.868, 22.595], [3.51, 6.829, 15.77], [7.487, 9.396, 22.785], [2.197, 2.976, 20.96], [10.989, 6.867, 22.59], [9.238, 8.28, 23.074], [7.488, 5.614, 24.179], [5.018, 6.047, 16.894], [2.241, 5.715, 20.347], [11.069, 1.713, 20.439], [6.707, 5.045, 17.509], [7.36, 6.647, 20.544], [2.242, 4.466, 24.6], [3.991, 6.868, 22.593], [5.743, 1.658, 24.553], [6.494, 2.387, 18.412], [9.241, 6.906, 24.544], [8.308, 2.322, 19.314], [5.716, 4.068, 19.276], [10.991, 4.143, 22.785], [5.74, 8.278, 23.076], [2.241, 3.029, 23.073], [10.99, 5.614, 24.174], [7.839, 4.696, 19.672], [8.784, 5.089, 17.776], [9.172, 3.142, 17.756], [5.739, 3.028, 23.077], [7.488, 1.62, 22.593], [5.578, 2.789, 20.897], [1.632, 8.805, 14.936], [0.216, 8.958, 13.378], [10.059, 2.47, 12.021], [4.153, 1.568, 17.077], [1.795, 5.106, 17.043], [8.35, 9.155, 13.629], [2.642, 4.489, 14.993], [6.952, 3.367, 15.063], [4.606, 4.304, 16.025], [10.852, 1.484, 16.754], [5.332, 10.503, 15.854], [7.308, 7.511, 18.694], [6.745, 10.041, 19.873], [5.805, 8.041, 20.928], [4.008, 8.742, 14.745], [8.241, 1.308, 15.336], [0.993, 7.267, 16.713]]}, "run_times": ["melt and quench of 2 cells with the learned potential PET-MAD, 64 runs (162 atoms): 4,202 to 8,250 s each on 4 vCPUs (AMD EPYC).", "r²SCAN relaxation, 127 runs (162 atoms): 141 to 1,299 s each on 16 vCPUs (AMD EPYC, Intel Xeon).", "HSE06 single point, 4 runs (162 atoms): 503 to 770 s each on 16 vCPUs (AMD EPYC, Intel Xeon)."]}